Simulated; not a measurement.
{"formula": "LaYZn2In2", "space_group": "P-3m1", "property": "relaxed structure and formation energy", "method": {"name": "r²SCAN", "program": "dft", "known_error": "On alloys and other crystals with few anions or none in our tests, it missed measured formation enthalpies by 0.05 eV per atom and volumes by 1.5% on average. Its competing phases and elements may have used any of our builds. Put on one zero, their energies agreed within 0.13 meV per atom in nine of ten, but about one magnetic run in fifty ended in another state."}, "notes": ["A learned potential took the relaxation's first steps, and DFT finished it. No distortion of lower symmetry was looked for, except any that an order of spins or orbitals brings, so the crystal may be unstable against one.", "The hull is built from a list of measured and predicted phases of these elements, in the same method. Most of those were relaxed by a learned potential and then loosely by DFT, which in a few left the potential's cell as it was.", "In our tests the cohesive energies of 22 transition metals missed by 0.4 eV per atom on average, and a compound carries its elements' errors in proportion.", "The states at the Fermi level are averaged over about 0.1 eV.", "Our list of phases has no other structure of this formula, so none was compared."], "values": {"formation_energy_eV_per_atom": -0.57, "energy_above_hull_meV_per_atom": 27, "cohesive_energy_eV_per_atom": 3.2, "band_gap_eV": 0.0, "states_at_fermi_level_per_eV_per_atom": 0.56, "unenhanced_sommerfeld_coefficient_mJ_per_K2_per_mol_of_atoms": 1.31, "density_g_per_cm3": 6.7, "volume_Å3_per_atom": 24.3, "magnetic_order": "none", "list_of_orders": [{"order": "parallel spins", "energy_meV_per_magnetic_atom": -4.8}, {"order": "no moments", "energy_meV_per_magnetic_atom": 0}], "dimensions_of_bonding": 3, "is_polar": false, "nearest_neighbours_Å": {"Zn–In": 2.7, "Y–Zn": 3.14, "La–In": 3.4}, "neighbours": {"La": "6 In at 3.40 Å, 6 Zn at 3.51 Å and 2 Y at 3.87 Å", "Y": "6 Zn at 3.14 Å, 6 In at 3.23 Å and 2 La at 3.87 Å", "Zn": "4 In (3 at 2.70 and 1 at 3.40 Å), 3 Y at 3.14 Å and 3 La at 3.51 Å", "In": "4 Zn (3 at 2.70 and 1 at 3.40 Å), 3 Y at 3.23 Å and 3 La at 3.40 Å"}, "lowest_mixture_of_other_formulas": [{"formula": "LaZnIn", "space_group": "P6_3mc", "share_of_atoms": 0.5, "formation_energy_eV_per_atom": -0.6, "structure_is_from": "our own calculations"}, {"formula": "YZnIn", "space_group": "P6_3mc", "share_of_atoms": 0.5, "formation_energy_eV_per_atom": -0.593, "structure_is_by_analogy": true}], "energy_above_that_mixture_meV_per_atom": 27}, "structure": {"cell": {"a": 4.667, "c": 7.73}, "sites": [["La", "1a", 0, 0, 0], ["Y", "1b", 0, 0, 0.5], ["Zn", "2d", "1/3", "2/3", 0.2909], ["In", "2d", "1/3", "2/3", 0.7313]], "relaxed_in": "r²SCAN", "before_relaxation": {"source": "a calculated one from the Alexandria database", "space_group": "P-3m1", "cell": {"a": 4.718, "c": 7.634}, "sites": [["La", "1a", 0, 0, 0], ["Y", "1b", 0, 0, 0.5], ["Zn", "2d", "1/3", "2/3", 0.2877], ["In", "2d", "1/3", "2/3", 0.7327]]}}, "notes_on_the_results": {"notes": ["The formation energy is relative to double hcp La, hcp Y (ferromagnetic in r²SCAN, unlike the real metal; the moments lower that metal by about 40 meV per Y atom), hcp Zn and tetragonal In.", "This is the lowest state found from six collinear starts. The list's distances and energies, per La or Y atom, are from rougher runs with fewer k-points, on the structure relaxed from parallel spins. The differences below zero are too small for those runs to tell, and the lowest had no final run."]}, "run_times": {"relaxation_and_ground_state": ["The learned potential PET-MAD, first guess at the structure, which DFT may not use (6 atoms): 10 s on 4 vCPUs (AMD EPYC).", "r²SCAN single point, 7 runs: from 11 s (6 atoms, 288 k-points, light settings) to 36 s (12 atoms, 144 k-points, spin-polarised, light settings) on 4 vCPUs (AMD EPYC), summing to 2.1 min.", "r²SCAN single point, 2 runs (12 atoms, 144 k-points, spin-polarised, light settings): 20 to 31 s each on 16 vCPUs (AMD EPYC).", "r²SCAN relaxation, 3 runs (6 atoms, 320 k-points, spin-polarised): from 8 s (2 steps) to 12 s (4 steps) on 16 vCPUs (AMD EPYC), summing to 30 s.", "r²SCAN single point with band energies (6 atoms, 375 k-points, bands at 190 k-points): 19 s on 4 vCPUs (AMD EPYC).", "Together these used 32 vCPU-minutes."]}}